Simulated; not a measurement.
{"formula": "SrAu4Sn6", "space_group": "I-42m", "property": "electric field gradients and quadrupole couplings", "method": {"name": "r²SCAN", "program": "dft", "known_error": "These runs use's own PAW data, which differ from the ground state's."}, "notes": ["The gradients are for atoms at rest. Vzz is the tensor's principal value of largest size. A coupling is the size of eQVzz/h, for the isotope's tabulated quadrupole moment Q (Stone, IAEA, INDC(NDS)-0833, 2021). A site's number counts its element's sites in the structure's order.", "Spin–orbit coupling is left out, which can move the gradients at and beside Au and Sn. In our tests it moved some heavy elements' by next to nothing, and Bi's in Bi₂Se₃ by over half.", "The remaining notes are on the crystal's structure and ground state.", "r²SCAN puts grey tin, the reference for Sn, about 0.1 eV per atom too far below white tin, the metal (against the real difference in Mehl et al., arXiv:2010.07168). So a metal's formation energy can be about 0.1 eV too high for each Sn atom, as our fit to measured intermetallics also finds, with a wide scatter. That changes its energy above the hull only where elemental Sn is a competing phase."], "caution": "Some of these results are doubtful; see the notes after them.", "structure": {"cell": {"a": 7.604, "c": 9.903}, "sites": [["Sr", "2a", 0, 0, 0], ["Au", "8i", 0.2218, 0.2218, 0.3954], ["Sn", "4c", 0, 0.5, 0], ["Sn", "8i", 0.1438, 0.1438, 0.6659]], "relaxed_in": "r²SCAN", "starting_structure": "a calculated one from the Alexandria database"}, "values": {"sites": {"Sr": {"Vzz_1e21_V_per_m2": 5.13, "asymmetry": 0.0, "isotope": "87Sr", "quadrupole_coupling_size_MHz": 37.9, "highest_NQR_line_MHz": 6.31}, "Au": {"Vzz_1e21_V_per_m2": -8.94, "asymmetry": 0.14, "Vzz_axis": "towards a neighbouring Sn", "isotope": "197Au", "quadrupole_coupling_size_MHz": 118, "highest_NQR_line_MHz": 59.3}, "Sn1": {"Vzz_1e21_V_per_m2": -10.7, "asymmetry": 0.11}, "Sn2": {"Vzz_1e21_V_per_m2": -8.75, "asymmetry": 0.95}}}, "ground_state": {"method": "r²SCAN", "program": "dft", "energy_above_hull_meV_per_atom": 76, "magnetic_order": "none"}, "notes_on_the_results": {"notes": ["Among the atoms of Au, Vzz lies along 4 different directions.", "By Löwdin's projections in the DFT code, Au's d orbitals hold 9.61 electrons, and dxy + dx²−y² − (dxz + dyz)/2 − dz² is +0.02, with z along the axis of Vzz. These counts move charge from anions to cations, so they compare only between sites with like neighbours, and to about 0.03 electron. A positive imbalance makes Vzz more positive, but uneven p orbitals, which aren't counted, often outweigh it.", "The gradient at Au is less sure than the known error says. Those of linear gold(I) were 11 to 38% too small, and those of square-planar gold(III) up to 1.9 mm/s off, most of all where the measured one is near zero.", "At Sr, Sn1 and Sn2, a coarser mesh of k-points may change the gradient by up to a quarter, or by 0.04 × 10²¹ V/m² where it is small.", "Where the asymmetry is near 1, Vzz's sign and axis say little."]}, "run_times": {"this_property": ["r²SCAN single point with electric field gradients (11 atoms, 9×9×9 k-mesh): 53 s on 4 vCPUs (Intel Xeon).", "r²SCAN single point with electric field gradients on a coarser k-mesh as a check (11 atoms, 7×7×7 k-mesh): 80 s on 4 vCPUs (Intel Xeon).", "r²SCAN single point (11 atoms, 7×7×7 k-mesh): 42 s on 4 vCPUs (Intel Xeon).", "Together these used 12 vCPU-minutes."]}}